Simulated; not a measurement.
{"material": "amorphous Si₁O₀.₄₄N₁.₀₄ on monolayer WSe₂", "family": "amorphous insulators on monolayer channels", "design": {"channel": "WSe2", "host": "Si", "guest": null, "share": 0.1, "nitrogen": 0.7}, "what": "one periodic stack of amorphous Si₁O₀.₄₄N₁.₀₄ and monolayer WSe₂, with two interfaces", "formula": "W12H8N66O29Se24Si62", "method": "A stack is periodic, with one perfect trigonal prismatic sheet of 12 formula units between the two faces of a film of the insulator. The film was melted and quenched alone by the learned potential PET-MAD, with every mass set to 25 u, and four hydrogens on each face, which extra anions balance (two H₂O in an oxide). Restraints kept it within 21 Å, the anions apart, and each hydrogen on an anion near its face. That potential, with D3's dispersion, laid the sheet on the film and set the stack's height. Then r²SCAN+rVV10 relaxed its atoms for up to about eight steps at Γ, and r²SCAN at one other k-point lined up the sheet and the film's middle by the potentials at their atoms. The insulator's edges are medians over 5 cells of the glass alone, which PET-MAD quenched and r²SCAN relaxed. They are from PBE0 with 1/ε∞ of exact exchange, in one snapshot of PET-MAD's zero-point and 300 K vibrations. The sheet is cut from the 2H crystal, as r²SCAN+rVV10 relaxes that. Its edges are the free sheet's in HSE06, each moved as spin–orbit coupling moves r²SCAN's. The code is our DFT code, but for the crystal, the spin–orbit shifts and the glass's ε∞, which are VASP's.", "check_against_measurements": {"summary": "This method failed its check, against 20 barriers for holes by photoemission on MoS₂ and WS₂ of one or more layers. A change of insulator was 1.31 eV off (root mean square), where 0.5 was allowed and predicting no change gives 1.28. The values were 1.0 eV off, and the worst, one each of TiO₂ and ZnO, 2.5 eV. Three changes of channel on silica were 0.95 eV off, against 0.57. Six conduction edges by internal photoemission were from 0.4 eV too low to 1.4 eV too high. These figures are from before hydrogen was tethered to the anions in the melt. The channel's gap, which the barrier for electrons subtracts, is unchecked, as are the density, the permittivity and the bonds.", "properties": {}}, "caveats": ["The barriers rest on the dipoles of the film's faces, which the potential and the assumed amount of hydrogen set, and the standard errors leave that out. The potential feels no long-range field, and nothing keeps a film unpolarised. So a stack's barriers are for the film's middle, between faces whose own can differ by 2 eV. An insulator that is grown on a sheet may meet it quite differently, and its screening of the sheet's gap isn't included.", "A stack has a gap if r²SCAN gives it over 0.3 eV at its one k-point. The others are averaged in, and the mean is unsound if they are the majority.", "By our own rule, a cell is partly crystallised if its cations' strongest Bragg peak is over half a perfect crystal's. Glassy ones have 0.15 to 0.4 of it, and some lie between.", "The hybrid's gaps of these glasses can miss those of real films by about 2 eV either way. Silica's is 9.9 eV against a measured 8.9 (Afanas'ev and Stesmans, 2000).", "The quick quench leaves defects in some films, such as molecules of water, or silicon with under four anions."], "this_stack": {"electron_barrier_ev": 0.449, "hole_barrier_ev": 3.576, "r2scan_gap_at_one_k_point_ev": 2.049}, "mean_of_all_stacks": {"electron_barrier_ev": 1.831, "hole_barrier_ev": 2.195, "percent_with_a_gap": 56.25}, "partly_crystallised": false, "strongest_bragg_peak_of_the_cations": 0.145, "closest_pair_across_without_hydrogen": {"atoms": "Se–N", "angstrom": 2.95}, "hydrogens_on_no_anion": 0, "oxygens_with_two_or_more_hydrogens": 0, "silicons_with_under_four_anions": 7, "quench_ps": 14.1, "structure_from_learned_potential": {"lattice_angstrom": [[11.424, 0.0, 0.0], [-5.712, 9.894, 0.0], [0.0, 0.0, 27.37]], "sites_fractional": [["W", 0.1218, 0.6562, 0.0654], ["Se", 0.7897, 0.3245, 0.0037], ["Se", 0.7878, 0.3238, 0.1259], ["W", 0.2886, 0.9906, 0.0645], ["Se", 0.9567, 0.6572, 0.004], ["Se", 0.9551, 0.6578, 0.1256], ["W", 0.1223, 0.1578, 0.0642], ["Se", 0.7899, 0.8247, 0.0034], ["Se", 0.7888, 0.824, 0.1251], ["W", 0.2887, 0.4907, 0.0642], ["Se", 0.954, 0.1587, 0.0053], ["Se", 0.9547, 0.1565, 0.1248], ["W", 0.455, 0.823, 0.0642], ["Se", 0.1215, 0.4903, 0.0038], ["Se", 0.1233, 0.4904, 0.1262], ["W", 0.4559, 0.3244, 0.064], ["Se", 0.1227, 0.9916, 0.0034], ["Se", 0.1221, 0.9919, 0.125], ["W", 0.6223, 0.6575, 0.0644], ["Se", 0.2881, 0.3231, 0.003], ["Se", 0.2893, 0.3245, 0.1246], ["W", 0.7874, 0.9899, 0.0643], ["Se", 0.4555, 0.6569, 0.0031], ["Se", 0.4551, 0.6568, 0.1249], ["W", 0.6224, 0.1576, 0.0642], ["Se", 0.2871, 0.8223, 0.0046], ["Se", 0.2896, 0.8243, 0.1254], ["W", 0.789, 0.4905, 0.0648], ["Se", 0.4551, 0.1566, 0.0034], ["Se", 0.4561, 0.1579, 0.1248], ["W", 0.9562, 0.8246, 0.0644], ["Se", 0.6232, 0.4911, 0.0036], ["Se", 0.6217, 0.4907, 0.1252], ["W", 0.955, 0.3253, 0.0654], ["Se", 0.6214, 0.9903, 0.0031], ["Se", 0.6206, 0.9898, 0.1246], ["O", 0.329, 0.8949, 0.7061], ["N", 0.945, 0.9067, 0.8438], ["Si", 0.2405, 0.2714, 0.2577], ["N", 0.3437, 0.888, 0.5724], ["N", 0.8213, 0.9011, 0.4354], ["N", 0.0962, 0.2373, 0.2298], ["Si", 0.0046, 0.2204, 0.6683], ["Si", 0.2516, 0.2388, 0.7233], ["N", 0.04, 0.1134, 0.3867], ["N", 0.3884, 0.3962, 0.7035], ["Si", 0.2731, 0.8242, 0.5124], ["Si", 0.8496, 0.9872, 0.835], ["Si", 0.2616, 0.0559, 0.8045], ["N", 0.2274, 0.6998, 0.7788], ["N", 0.4704, 0.1712, 0.5717], ["Si", 0.9729, 0.0503, 0.4446], ["Si", 0.4061, 0.5591, 0.5562], ["O", 0.9221, 0.2833, 0.3972], ["O", 0.3742, 0.7779, 0.4856], ["N", 0.5976, 0.1291, 0.8529], ["O", 0.287, 0.1911, 0.7735], ["Si", 0.6585, 0.8653, 0.4347], ["N", 0.8972, 0.1552, 0.3107], ["N", 0.8251, 0.1212, 0.6634], ["Si", 0.4796, 0.9315, 0.6873], ["Si", 0.5209, 0.8471, 0.5144], ["Si", 0.0478, 0.5858, 0.5818], ["N", 0.1262, 0.8957, 0.7726], ["N", 0.0053, 0.1451, 0.8244], ["O", 0.4248, 0.6981, 0.3016], ["O", 0.8082, 0.0478, 0.8819], ["Si", 0.7648, 0.0084, 0.7368], ["N", 0.1354, 0.392, 0.3548], ["Si", 0.127, 0.5172, 0.5109], ["Si", 0.4487, 0.1786, 0.4106], ["Si", 0.4244, 0.5651, 0.7257], ["N", 0.2885, 0.9258, 0.4631], ["O", 0.809, 0.6699, 0.6755], ["N", 0.0569, 0.1325, 0.9177], ["N", 0.5809, 0.0131, 0.5331], ["O", 0.1864, 0.0173, 0.5913], ["Si", 0.9316, 0.2707, 0.4623], ["O", 0.6215, 0.5677, 0.4164], ["Si", 0.1079, 0.4498, 0.8532], ["Si", 0.4914, 0.8133, 0.3445], ["Si", 0.3148, 0.1508, 0.5646], ["O", 0.5399, 0.325, 0.3853], ["Si", 0.1692, 0.1136, 0.6313], ["N", 0.28, 0.1324, 0.4113], ["N", 0.7997, 0.655, 0.4822], ["Si", 0.7418, 0.0123, 0.2942], ["N", 0.3645, 0.9267, 0.8998], ["O", 0.4088, 0.5038, 0.3674], ["N", 0.4528, 0.6535, 0.78], ["O", 0.5342, 0.5454, 0.536], ["Si", 0.7221, 0.7391, 0.2774], ["N", 0.0149, 0.1013, 0.6308], ["Si", 0.2183, 0.0331, 0.4627], ["Si", 0.2227, 0.5077, 0.6475], ["O", 0.3695, 0.8033, 0.3795], ["N", 0.5996, 0.6775, 0.2347], ["O", 0.8548, 0.1657, 0.7569], ["N", 0.6637, 0.2448, 0.3158], ["N", 0.3053, 0.1756, 0.2368], ["Si", 0.7699, 0.5868, 0.4232], ["N", 0.452, 0.0562, 0.3779], ["Si", 0.4549, 0.9789, 0.8465], ["O", 0.4515, 0.7283, 0.5618], ["Si", 0.5312, 0.0864, 0.3218], ["O", 0.0039, 0.6941, 0.3142], ["N", 0.7019, 0.4236, 0.5361], ["N", 0.448, 0.794, 0.6509], ["Si", 0.9706, 0.8427, 0.7927], ["Si", 0.4554, 0.6088, 0.2623], ["Si", 0.0145, 0.2438, 0.7751], ["O", 0.747, 0.8768, 0.3051], ["N", 0.5893, 0.938, 0.731], ["N", 0.7115, 0.862, 0.6135], ["N", 0.9644, 0.1574, 0.4814], ["Si", 0.9443, 0.4493, 0.6685], ["N", 0.233, 0.0731, 0.8615], ["O", 0.6582, 0.6272, 0.324], ["Si", 0.7644, 0.7506, 0.7129], ["N", 0.9843, 0.4375, 0.5486], ["Si", 0.9475, 0.175, 0.2509], ["O", 0.6086, 0.7907, 0.4888], ["O", 0.2245, 0.1159, 0.6858], ["O", 0.7939, 0.325, 0.682], ["Si", 0.2676, 0.0287, 0.2681], ["O", 0.2639, 0.5066, 0.526], ["Si", 0.1502, 0.5495, 0.7477], ["Si", 0.6981, 0.5737, 0.5311], ["N", 0.9184, 0.7275, 0.4032], ["N", 0.0481, 0.9565, 0.466], ["N", 0.3693, 0.9943, 0.7964], ["Si", 0.567, 0.6172, 0.3717], ["O", 0.7781, 0.6591, 0.5799], ["N", 0.4725, 0.8423, 0.8308], ["N", 0.5764, 0.7669, 0.385], ["N", 0.5865, 0.676, 0.6975], ["Si", 0.0364, 0.8307, 0.284], ["N", 0.1452, 0.9836, 0.3162], ["O", 0.4117, 0.0414, 0.2812], ["N", 0.27, 0.5489, 0.7069], ["N", 0.0694, 0.4387, 0.4574], ["Si", 0.3404, 0.682, 0.8204], ["N", 0.2427, 0.2472, 0.3215], ["N", 0.0856, 0.4141, 0.7897], ["Si", 0.2584, 0.858, 0.7615], ["Si", 0.583, 0.7696, 0.649], ["N", 0.8814, 0.7828, 0.2578], ["N", 0.0499, 0.381, 0.6495], ["N", 0.5888, 0.9722, 0.3186], ["N", 0.0946, 0.2331, 0.7227], ["Si", 0.9652, 0.1881, 0.8888], ["Si", 0.6739, 0.3511, 0.3557], ["Si", 0.5627, 0.832, 0.7837], ["Si", 0.8122, 0.3531, 0.5384], ["Si", 0.4282, 0.4004, 0.6405], ["Si", 0.4148, 0.9276, 0.4184], ["N", 0.8006, 0.4874, 0.3818], ["N", 0.5578, 0.0613, 0.6443], ["Si", 0.0008, 0.2223, 0.3588], ["Si", 0.284, 0.4096, 0.3326], ["O", 0.8349, 0.7359, 0.7642], ["O", 0.0244, 0.5405, 0.7155], ["N", 0.2534, 0.5819, 0.866], ["N", 0.7332, 0.9124, 0.7914], ["N", 0.5897, 0.9778, 0.44], ["Si", 0.1753, 0.1085, 0.3592], ["Si", 0.8426, 0.9827, 0.6439], ["Si", 0.611, 0.3215, 0.5848], ["Si", 0.6277, 0.1137, 0.4796], ["Si", 0.0685, 0.4522, 0.3963], ["N", 0.375, 0.5172, 0.6181], ["O", 0.0684, 0.5866, 0.3813], ["N", 0.9204, 0.5516, 0.6248], ["Si", 0.7267, 0.1894, 0.6456], ["N", 0.7869, 0.0675, 0.234], ["O", 0.5286, 0.1752, 0.4618], ["Si", 0.4993, 0.0408, 0.5824], ["N", 0.331, 0.4504, 0.2702], ["Si", 0.7755, 0.5752, 0.6283], ["Si", 0.9586, 0.6321, 0.3674], ["Si", 0.3464, 0.7597, 0.6023], ["N", 0.1333, 0.6731, 0.5266], ["N", 0.196, 0.6216, 0.6141], ["O", 0.2795, 0.1429, 0.5077], ["Si", 0.9027, 0.8124, 0.452], ["N", 0.1585, 0.8794, 0.2402], ["Si", 0.0905, 0.0679, 0.8697], ["N", 0.3089, 0.2622, 0.6064], ["N", 0.7274, 0.2633, 0.5905], ["N", 0.8343, 0.9229, 0.7036], ["N", 0.7854, 0.2573, 0.4862], ["N", 0.5985, 0.4291, 0.6275], ["N", 0.9873, 0.3416, 0.8887], ["H", 0.3165, 0.1694, 0.2003], ["H", 0.1696, 0.8293, 0.212], ["H", 0.7443, 0.0222, 0.2019], ["H", 0.8894, 0.7933, 0.2208], ["H", 0.311, 0.825, 0.9042], ["H", 0.6699, 0.1401, 0.8766], ["H", 0.6364, 0.1944, 0.8249], ["H", 0.3031, 0.9665, 0.9045]]}, "structure_after_r2scan": {"lattice_angstrom": [[11.424, 0.0, 0.0], [-5.712, 9.894, 0.0], [0.0, 0.0, 27.37]], "sites_fractional": [["W", 0.0951, 0.6614, 0.0657], ["Se", 0.7627, 0.33, 0.0037], ["Se", 0.7616, 0.3293, 0.1264], ["W", 0.2611, 0.9953, 0.0653], ["Se", 0.9292, 0.663, 0.0046], ["Se", 0.9282, 0.6622, 0.1265], ["W", 0.0966, 0.1628, 0.0649], ["Se", 0.7631, 0.8298, 0.0042], ["Se", 0.7625, 0.8292, 0.1265], ["W", 0.2619, 0.4957, 0.065], ["Se", 0.9278, 0.1637, 0.0053], ["Se", 0.9296, 0.1637, 0.1253], ["W", 0.4297, 0.8293, 0.065], ["Se", 0.0956, 0.4965, 0.004], ["Se", 0.0961, 0.4957, 0.1268], ["W", 0.4294, 0.3307, 0.0645], ["Se", 0.0959, 0.9959, 0.0042], ["Se", 0.0958, 0.9972, 0.1267], ["W", 0.596, 0.6625, 0.0654], ["Se", 0.2614, 0.3292, 0.0034], ["Se", 0.2637, 0.33, 0.1257], ["W", 0.7611, 0.9953, 0.0654], ["Se", 0.4293, 0.6623, 0.004], ["Se", 0.4285, 0.662, 0.1262], ["W", 0.5971, 0.1626, 0.0646], ["Se", 0.2606, 0.8276, 0.0048], ["Se", 0.2631, 0.829, 0.1258], ["W", 0.7613, 0.4955, 0.0652], ["Se", 0.4288, 0.1623, 0.004], ["Se", 0.4305, 0.1634, 0.1248], ["W", 0.9299, 0.8304, 0.0655], ["Se", 0.5961, 0.497, 0.0037], ["Se", 0.5949, 0.4955, 0.1263], ["W", 0.9288, 0.3314, 0.0654], ["Se", 0.5963, 0.9955, 0.0036], ["Se", 0.5947, 0.9958, 0.1261], ["O", 0.3347, 0.8951, 0.7058], ["N", 0.9512, 0.9071, 0.844], ["Si", 0.2421, 0.2666, 0.2574], ["N", 0.3497, 0.8862, 0.5721], ["N", 0.8252, 0.8986, 0.4359], ["N", 0.0977, 0.2313, 0.2299], ["Si", 0.0107, 0.2198, 0.6682], ["Si", 0.2572, 0.2374, 0.7237], ["N", 0.0438, 0.1107, 0.3872], ["N", 0.3935, 0.3954, 0.7036], ["Si", 0.2779, 0.8215, 0.5126], ["Si", 0.8561, 0.9876, 0.8356], ["Si", 0.2658, 0.0542, 0.805], ["N", 0.2329, 0.7002, 0.7786], ["N", 0.4759, 0.1693, 0.5713], ["Si", 0.9771, 0.0483, 0.445], ["Si", 0.4093, 0.5557, 0.5567], ["O", 0.9264, 0.2788, 0.3974], ["O", 0.3806, 0.7769, 0.4856], ["N", 0.6211, 0.1424, 0.8387], ["O", 0.2918, 0.1902, 0.774], ["Si", 0.6617, 0.8608, 0.4345], ["N", 0.9005, 0.1499, 0.3102], ["N", 0.8322, 0.1216, 0.6611], ["Si", 0.4851, 0.9314, 0.6875], ["Si", 0.5267, 0.8446, 0.5147], ["Si", 0.0536, 0.583, 0.582], ["N", 0.1318, 0.8957, 0.7725], ["N", 0.0082, 0.1444, 0.8235], ["O", 0.4219, 0.6902, 0.3027], ["O", 0.8128, 0.048, 0.8819], ["Si", 0.7713, 0.0066, 0.7373], ["N", 0.1381, 0.3892, 0.3543], ["Si", 0.1314, 0.5143, 0.5104], ["Si", 0.4521, 0.1744, 0.4102], ["Si", 0.4299, 0.5651, 0.7262], ["N", 0.2923, 0.9225, 0.4632], ["O", 0.8155, 0.67, 0.6751], ["N", 0.063, 0.1337, 0.9181], ["N", 0.5866, 0.011, 0.5327], ["O", 0.1925, 0.0148, 0.5917], ["Si", 0.9365, 0.268, 0.4622], ["O", 0.6237, 0.5609, 0.417], ["Si", 0.114, 0.4487, 0.8535], ["Si", 0.4916, 0.8056, 0.3452], ["Si", 0.3201, 0.1485, 0.5647], ["O", 0.5434, 0.3197, 0.3842], ["Si", 0.1761, 0.1123, 0.6315], ["N", 0.2837, 0.1291, 0.4113], ["N", 0.8031, 0.6524, 0.482], ["Si", 0.7439, 0.0048, 0.2954], ["N", 0.413, 0.968, 0.901], ["O", 0.4117, 0.4975, 0.3674], ["N", 0.4578, 0.6545, 0.7802], ["O", 0.5375, 0.5419, 0.5365], ["Si", 0.7248, 0.7355, 0.2782], ["N", 0.022, 0.0995, 0.6312], ["Si", 0.2222, 0.0301, 0.4626], ["Si", 0.2277, 0.5062, 0.6479], ["O", 0.3709, 0.7972, 0.3807], ["N", 0.6017, 0.6786, 0.2363], ["O", 0.8611, 0.166, 0.7545], ["N", 0.6679, 0.2372, 0.3161], ["N", 0.3114, 0.1738, 0.2383], ["Si", 0.773, 0.5821, 0.4232], ["N", 0.4547, 0.0512, 0.3781], ["Si", 0.4758, 0.9932, 0.8433], ["O", 0.4565, 0.7256, 0.5622], ["Si", 0.5335, 0.0795, 0.3219], ["O", 0.0063, 0.6917, 0.314], ["N", 0.7067, 0.4217, 0.5359], ["N", 0.455, 0.7948, 0.6509], ["Si", 0.9763, 0.8416, 0.7934], ["Si", 0.4551, 0.6055, 0.2617], ["Si", 0.0196, 0.2432, 0.7749], ["O", 0.7526, 0.8719, 0.3081], ["N", 0.5962, 0.936, 0.7303], ["N", 0.7172, 0.8623, 0.6131], ["N", 0.9698, 0.1556, 0.4821], ["Si", 0.9496, 0.4478, 0.6688], ["N", 0.2382, 0.0706, 0.862], ["O", 0.6638, 0.6227, 0.325], ["Si", 0.7706, 0.7496, 0.7131], ["N", 0.9891, 0.4348, 0.5483], ["Si", 0.9476, 0.1626, 0.2499], ["O", 0.6127, 0.7868, 0.4889], ["O", 0.2324, 0.1157, 0.6858], ["O", 0.7988, 0.3233, 0.6815], ["Si", 0.2718, 0.0251, 0.2679], ["O", 0.2688, 0.5048, 0.5256], ["Si", 0.156, 0.5494, 0.748], ["Si", 0.7022, 0.5718, 0.5312], ["N", 0.9216, 0.723, 0.4035], ["N", 0.0519, 0.9533, 0.466], ["N", 0.3749, 0.9946, 0.7957], ["Si", 0.5701, 0.6109, 0.3719], ["O", 0.7833, 0.6578, 0.5797], ["N", 0.4789, 0.8457, 0.8302], ["N", 0.5771, 0.7596, 0.3858], ["N", 0.5924, 0.6753, 0.6977], ["Si", 0.0389, 0.8284, 0.2834], ["N", 0.1492, 0.9805, 0.3163], ["O", 0.4147, 0.0349, 0.2814], ["N", 0.2756, 0.5484, 0.7071], ["N", 0.0737, 0.4361, 0.457], ["Si", 0.3457, 0.6848, 0.821], ["N", 0.2421, 0.2437, 0.3219], ["N", 0.0912, 0.4138, 0.7896], ["Si", 0.264, 0.8584, 0.7615], ["Si", 0.5927, 0.775, 0.6508], ["N", 0.8835, 0.7798, 0.2577], ["N", 0.055, 0.3804, 0.6496], ["N", 0.5905, 0.9646, 0.3199], ["N", 0.1014, 0.2333, 0.7223], ["Si", 0.9697, 0.1869, 0.8897], ["Si", 0.6781, 0.3459, 0.3549], ["Si", 0.5688, 0.8313, 0.7842], ["Si", 0.8172, 0.351, 0.538], ["Si", 0.433, 0.3989, 0.6409], ["Si", 0.418, 0.9232, 0.4187], ["N", 0.8038, 0.4837, 0.3813], ["N", 0.5634, 0.0613, 0.6443], ["Si", 0.006, 0.2186, 0.3578], ["Si", 0.2868, 0.4071, 0.332], ["O", 0.8403, 0.7352, 0.7642], ["O", 0.0298, 0.5395, 0.7155], ["N", 0.2574, 0.5828, 0.8658], ["N", 0.7395, 0.9126, 0.7915], ["N", 0.5947, 0.9748, 0.4395], ["Si", 0.178, 0.1048, 0.3592], ["Si", 0.8493, 0.9826, 0.6432], ["Si", 0.6158, 0.32, 0.5847], ["Si", 0.6328, 0.1109, 0.4789], ["Si", 0.0711, 0.448, 0.3959], ["N", 0.3753, 0.5116, 0.6179], ["O", 0.0701, 0.5824, 0.3814], ["N", 0.9255, 0.5495, 0.6246], ["Si", 0.7325, 0.1882, 0.645], ["N", 0.7855, 0.055, 0.2348], ["O", 0.533, 0.172, 0.4614], ["Si", 0.5057, 0.0396, 0.5821], ["N", 0.3325, 0.4459, 0.27], ["Si", 0.781, 0.5743, 0.6281], ["Si", 0.9615, 0.6292, 0.367], ["Si", 0.3523, 0.7587, 0.6028], ["N", 0.1386, 0.6704, 0.5267], ["N", 0.2022, 0.6202, 0.6141], ["O", 0.2836, 0.1391, 0.5078], ["Si", 0.9063, 0.8094, 0.4518], ["N", 0.1621, 0.8753, 0.2407], ["Si", 0.0968, 0.0658, 0.8716], ["N", 0.3154, 0.2597, 0.6065], ["N", 0.7317, 0.2609, 0.5898], ["N", 0.8386, 0.9213, 0.7031], ["N", 0.7901, 0.2552, 0.4856], ["N", 0.6041, 0.4282, 0.6273], ["N", 0.9923, 0.3408, 0.8882], ["H", 0.3426, 0.1791, 0.2032], ["H", 0.1682, 0.8316, 0.2096], ["H", 0.7415, 0.0057, 0.2036], ["H", 0.8894, 0.7869, 0.2206], ["H", 0.362, 0.8704, 0.9121], ["H", 0.6946, 0.1738, 0.8641], ["H", 0.6557, 0.1906, 0.8066], ["H", 0.3581, 0.0134, 0.9086]]}, "definitions": "The barrier for holes is the channel's valence edge less the insulator's, and that for electrons is the insulator's conduction edge less the channel's. By our own rule, the glass's valence edge passes over one filled level for every 20 anions, which in oxides usually puts it 0.2 to 0.7 eV under the highest, and with nitrogen can put it further. Its conduction edge passes over up to as many empty levels that are spread over fewer than ten atoms.", "run_times": ["r²SCAN and HSE06 on the channel in our DFT code, 2 runs (3 to 12 atoms): 24 to 45 s each on 16 vCPUs (AMD EPYC, Intel Xeon).", "melt, quench and vibrations of the glass with PET-MAD, 6 runs (129 atoms): 2,822 to 3,154 s each on 4 vCPUs (AMD EPYC).", "r²SCAN relaxation of the glass in our DFT code, 5 runs (129 atoms): 83 to 142 s each on 16 vCPUs (AMD EPYC, Intel Xeon).", "levels of the glass in our DFT code, once with HSE06 and twice with dielectric-dependent PBE0, 5 runs (129 atoms): 141 to 441 s each on 16 vCPUs (AMD EPYC, Intel Xeon).", "r²SCAN relaxation of the glass in our DFT code, with no result: 363 s on 16 vCPUs (Intel Xeon).", "melt and quench of the film with PET-MAD, 16 runs (165 atoms): 932 to 2,882 s each on 4 vCPUs (AMD EPYC, Intel Xeon).", "relaxation of the sheet on the film with PET-MAD and D3, 16 runs (201 atoms): 125 to 1,617 s each on 4 vCPUs (AMD EPYC, Intel Xeon).", "r²SCAN+rVV10 relaxation of the stack in our DFT code, 16 runs (201 atoms): 74 to 192 s each on 16 vCPUs (AMD EPYC, Intel Xeon)."]}